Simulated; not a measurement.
{"formula": "CaIn15Sn4", "space_group": "P4/mmm", "property": "Mössbauer parameters", "of": {"nucleus": "119Sn"}, "method": {"name": "r²SCAN", "program": "dft", "known_error": "In our tests its isomer shifts missed 27 measured ones by 0.12 mm/s on average, and its splittings were typically a quarter off, and too large for tin(II)."}, "notes": ["The parameters are for atoms at rest. Velocities are for the γ ray of 23.87 keV. The splitting has the sign of eQVzz, for the excited level's tabulated quadrupole moment Q of −132 mb (Stone, IAEA, INDC(NDS)-0833, 2021). A site's number counts its element's sites in the structure's order.", "The isomer shift is against CaSnO₃ or SnO₂, from the density at the nucleus by a straight line that is fitted to the measured shifts of 27 sites. How well it ranks similar crystals hasn't been tested.", "Spin–orbit coupling is left out, which can move the gradients at and beside In and Sn. In our tests it moved some heavy elements' by next to nothing, and Bi's in Bi₂Se₃ by over half.", "The remaining notes are on the crystal's structure and ground state.", "r²SCAN puts grey tin, the reference for Sn, about 0.1 eV per atom too far below white tin, the metal (against the real difference in Mehl et al., arXiv:2010.07168). So a metal's formation energy can be about 0.1 eV too high for each Sn atom, as our fit to measured intermetallics also finds, with a wide scatter. That changes its energy above the hull only where elemental Sn is a competing phase."], "values": {"sites": {"Sn1": {"isomer_shift_mm_per_s": 2.86, "quadrupole_splitting_mm_per_s": -0.13, "Vzz_1e21_V_per_m2": 1.55, "asymmetry": 0, "Vzz_axis": "along c"}, "Sn2": {"isomer_shift_mm_per_s": 2.81, "quadrupole_splitting_mm_per_s": 0.13, "Vzz_1e21_V_per_m2": -1.58, "asymmetry": 0, "Vzz_axis": "along c"}}, "mean_isomer_shift_mm_per_s": 2.83}, "structure": {"cell": {"a": 4.834, "c": 22.795}, "sites": [["Ca", "1a", 0, 0, 0], ["In", "1c", 0.5, 0.5, 0], ["In", "2e", 0, 0.5, 0.5], ["In", "2h", 0.5, 0.5, 0.204], ["In", "2h", 0.5, 0.5, 0.4022], ["In", "4i", 0, 0.5, 0.1002], ["In", "4i", 0, 0.5, 0.3001], ["Sn", "2g", 0, 0, 0.1894], ["Sn", "2g", 0, 0, 0.3971]], "relaxed_in": "r²SCAN", "starting_structure": "a calculated one from the Alexandria database"}, "ground_state": {"method": "r²SCAN", "program": "dft", "energy_above_hull_meV_per_atom": 61, "magnetic_order": "none"}, "notes_on_the_results": {"notes": ["At Sn1, a coarser mesh of k-points changes the quadrupole splitting by 0.02 mm/s.", "By Löwdin's projections, Sn1's valence shell holds 1.58 s and 2.26 p electrons, of which the p orbital along the axis of Vzz holds 0.75 electrons, and the two across it 0.76 each on average; Sn2's valence shell holds 1.56 s and 2.30 p electrons, of which the p orbital along the axis of Vzz holds 0.78 electrons, and the two across it 0.76 each on average. These counts move charge from anions to cations, so they compare only between sites with like neighbours, and to about 0.03 electron. In our tests an imbalance of under 0.2 electron followed the gradient poorly. In a few test crystals an s electron was worth about +3.6 mm/s of shift, and a p electron −0.4."]}, "run_times": {"this_property": ["r²SCAN single point with electric field gradients, 2 runs (20 atoms): 27 s (200 k-points) and 43 s (507 k-points) on 16 vCPUs (Intel Xeon).", "r²SCAN single point (20 atoms, 392 k-points): 90 s on 16 vCPUs (Intel Xeon).", "Together these used 43 vCPU-minutes."]}}